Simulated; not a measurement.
{"formula": "Cd2ZnTe3", "space_group": "Cc", "property": "point defect", "of": {"defect": "Cd vacancy", "site": ["Cd", "4a", 0, 0.0845, 0]}, "method": {"name": "r²SCAN+rVV10 supercell at one k-point, searched from several starting structures in PBEsol, corrected for its size, and set against HSE06's band edges", "program": "VASP 6.6.1, with our DFT code for the band edges and the permittivity, and pydefect 0.10.1 for the correction", "known_error": "This sort of defect wasn't checked systematically, but donors' levels deeper than 0.1 eV were 0.4 eV from measured ones on average, and anion vacancies' 0.6 eV; formation energies were 0.5 eV off for Schottky and Frenkel pairs, nearly all in halides, and a like calculation of neutral oxygen vacancies was 0.8 eV off."}, "notes": ["Charges from +2 to −2 were calculated, in a supercell of 48 atoms whose images lie 11.9 Å apart. There, at one mean-value k-point, away from Γ, VASP relaxed 33 defect structures with PBEsol, and then, with r²SCAN+rVV10, the best at each charge that the defect held. A relaxation stops, often at its first step in the second functional, once it is predicted to gain under 4 meV more in the first or 8 meV in the second, and that gain is counted. One that runs out of steps may have up to 50 meV left. The size correction (after Kumagai and Oba) uses a static permittivity of 10.5 to 10.6 by axis. Of two sites it is on the one that is lowest at a charge of −2, by 0.00 eV in PBEsol. Its other charges were started only there, and on another site its levels may differ.", "The remaining notes are on the crystal's structure and ground state.", "The gap in r²SCAN+rVV10 is typically 20 to 30% too narrow, by our tests.", "With spin–orbit coupling a gap in r²SCAN+rVV10 is usually too narrow, so it needn't be nearer the real one than the gap without."], "caution": "Some of these results are doubtful; see the notes after them.", "values": {"host_band_gap_eV": 1.76, "stable_charges": [2, 0, -2], "further_charges_may_be_stable": true, "transition_levels": [{"charges": "+2/0", "above_valence_band_eV": 0.01, "below_conduction_band_eV": 1.75}, {"charges": "0/-2", "above_valence_band_eV": 0.34, "below_conduction_band_eV": 1.42}], "formation_energy_with_fermi_level_at_valence_band_top_eV": {"+2": 1.94, "+1": 2.02, "0": 1.97, "-2": 2.65}, "formation_energy_with_fermi_level_in_mid_gap_eV": 0.89, "growth_for_these_energies": {"favours_the_defect": "most", "chemical_potentials_from_elements_at_0_K_eV": {"Cd": -1.03}, "in_equilibrium_with": ["elemental Te", "solid CdTe from the Materials Project"]}, "opposite_growth": {"chemical_potentials_from_elements_at_0_K_eV": {"Cd": 0.0}, "in_equilibrium_with": ["elemental Cd"], "adds_to_formation_energy_eV": 1.03}}, "structure": {"cell": {"a": 7.791, "b": 13.542, "c": 7.771, "beta": 109.16}, "sites": [["Cd", "4a", 0, 0.0845, 0], ["Cd", "4a", 0.0022, 0.2542, 0.4994], ["Zn", "4a", 0.0006, 0.4203, 0.9987], ["Te", "4a", 0.1166, 0.4253, 0.3602], ["Te", "4a", 0.1208, 0.2601, 0.8823], ["Te", "4a", 0.1423, 0.0843, 0.3832]], "relaxed_in": "r²SCAN+rVV10", "starting_structure": "a calculated one from the Alexandria database"}, "ground_state": {"method": "r²SCAN+rVV10", "program": "our DFT code", "energy_above_hull_meV_per_atom": 4, "magnetic_order": "none"}, "notes_on_the_results": {"notes": ["Aligned by the mean electrostatic potential, HSE06's valence-band top lies 0.23 eV below r²SCAN+rVV10's, and its conduction-band bottom 0.20 eV above r²SCAN+rVV10's, whose gap is 1.33 eV with the supercell's settings. These values leave out spin–orbit coupling, which narrows the ground state's gap by 0.26 eV. Unless it is said below, a deep level stays put while those edges move, so its depth changes by that edge's shift.", "The level (+2/0) takes more than one electron at once, but there the charge +1 lies 0.07 eV higher, so near that a negative U isn't shown. The level (0/−2) takes more than one electron at once (negative U), and there the charge −1 lies 0.12 eV higher by a hydrogen-like estimate.", "At a charge of −2, its 4 nearest Te (at first 2.82 Å away) move about 0.3 Å inwards. At a charge of 0, one Te atom nearby moves 1.0 Å towards the site, and then has 1 Zn at 2.69 Å, 1 Te at 2.88 Å and 1 Cd at 2.90 Å, while one other Te atom moves 0.7 Å towards the site. At a charge of +2, one Te atom nearby moves 3.4 Å, into the empty site, and then has 3 Te at 2.88 to 3.00 Å.", "These energies put the crystal 4 meV per atom above its competing phases of other formulas, which is within the functional's error, so it is taken as level with them, which narrows the chemical potentials' range or fixes them.", "At a charge of 0 or above, the vacancy's holes can bond the anions around it in many ways. So further starting structures brought those anions together, or moved one towards the empty site. The most promising new structures, if any, were also relaxed in r²SCAN+rVV10, and count where it finds them clearly lower. A still lower one isn't ruled out. That near the valence-band top, and at so high a charge, (+2/0) may not lie in the gap at all, given the error of the correction for the cell's size.", "With the Fermi level less than 0.44 eV below the conduction-band bottom its energy is below zero, so it would form until it had pushed the Fermi level back.", "The level (+2/0) lies inside r²SCAN's own valence band, and would leave the gap if it moved with that edge to HSE06's. At a charge of +2 it has in effect become Te on Cd's site beside a vacancy of Te. No barrier to that change was calculated, so a plain vacancy may persist, with other levels. Only the nearest neighbours are listed, so longer bonds may be left out."]}, "run_times": {"this_property": ["Our DFT code, r²SCAN single point, 2 runs (12 atoms): 16 s (3×3×3 k-mesh) and 49 s (108 k-points) on 4 vCPUs (AMD EPYC).", "Our DFT code, r²SCAN single point with band energies (12 atoms, 3×3×3 k-mesh, bands at 80 k-points): 20 s on 16 vCPUs (AMD EPYC).", "Our DFT code, r²SCAN single point with band energies, 2 runs (12 atoms): 19 s (3×3×3 k-mesh, bands at 5 k-points) and 30 s (60 k-points, bands at 4 k-points) on 4 vCPUs.", "Our DFT code, HSE06 single point (12 atoms, 36 k-points): 2.8 min on 16 vCPUs (AMD EPYC).", "Our DFT code, r²SCAN DFPT Γ-point phonons, permittivity and Born charges with their ground state (12 atoms, 4×4×4 k-mesh, 6×6×6 k-mesh for the density and further k-points of its own for the field's response): 3.5 min on 16 vCPUs (AMD EPYC).", "pydefect, finite-size charge corrections, 24 runs: 2 to 3 s each on 4 vCPUs (AMD EPYC), summing to 51 s.", "Its runs, timed or not, include those on the perfect crystal, and any on an element, but not those behind its hull of competing phases."]}}